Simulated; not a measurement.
{"formula": "BiVO4", "space_group": "Pbcn", "property": "point defect", "of": {"defect": "O vacancy", "site": ["O", "8d", 0.1467, 0.3076, 0.0436]}, "method": {"name": "r²SCAN supercell at one k-point, searched from several starting structures in PBEsol, corrected for its size, and set against HSE06's band edges", "program": "VASP 6.6.1, with our DFT code for the band edges and the permittivity, and pydefect 0.10.1 for the correction", "known_error": "Seven anion vacancies' levels were 0.6 eV from measured ones on average; formation energies were 0.5 eV off for Schottky and Frenkel pairs, nearly all in halides, and a like calculation of neutral oxygen vacancies was 0.8 eV off."}, "notes": ["In such a compound of Bi and V, HSE06's gap may be too wide as well as too narrow, and the levels' depths err with it. The edges' error also passes into the formation energies of charged states, and of those with a shallow or localised carrier.", "The remaining notes are on the crystal's structure and ground state.", "A real form can lie above another if it is made at high pressure or temperature. DFT can also misrank two forms, as r²SCAN puts rutile above anatase, and hcp Co above bcc.", "With spin–orbit coupling a gap in r²SCAN is usually too narrow, so it needn't be nearer the real one than the gap without."], "caution": "Some of these results are doubtful; see the notes after them.", "values": {"host_band_gap_eV": 3.73, "stable_charges": [2, 1, 0], "further_charges_may_be_stable": true, "transition_levels": [{"charges": "+2/+1", "above_valence_band_eV": 2.98, "below_conduction_band_eV": 0.75, "kind": "electron localised at the defect"}, {"charges": "+1/0", "above_valence_band_eV": null, "below_conduction_band_eV": null}], "formation_energy_with_fermi_level_at_valence_band_top_eV": {"+2": -4.36, "+1": -1.38, "0": 2.28}, "formation_energy_with_fermi_level_in_mid_gap_eV": -0.63, "growth_for_these_energies": {"favours_the_defect": "most", "chemical_potentials_from_elements_at_0_K_eV": {"O": -2.35}, "in_equilibrium_with": ["elemental Bi", "solid V₅O₉"]}, "opposite_growth": {"chemical_potentials_from_elements_at_0_K_eV": {"O": -1.1}, "in_equilibrium_with": ["O₂ gas at 1000 K and 1 bar"], "adds_to_formation_energy_eV": 1.25}, "unpaired_electrons": {"+2": 0, "+1": 1, "0": 0}, "capture_of_a_carrier": {"charge_before": 1, "captures": "hole", "zero_phonon_line_eV": 2.98, "relaxation_energy_eV": 1.06, "mean_phonon_energy_meV": 67, "huang_rhys_factor": 15.7, "classical_barrier_to_nonradiative_capture_eV": 0.87, "emission_peak_if_radiative_eV": 1.92, "emission_width_at_300_K_eV": 0.68}}, "structure": {"cell": {"a": 5.023, "b": 11.979, "c": 5.307}, "sites": [["Bi", "4c", 0, 0.1148, 0.25], ["V", "4c", 0, 0.3935, 0.25], ["O", "8d", 0.1467, 0.3076, 0.0436], ["O", "8d", 0.2442, 0.0343, 0.9154]], "relaxed_in": "r²SCAN", "starting_structure": "a measured one from the Crystallography Open Database"}, "ground_state": {"method": "r²SCAN", "program": "our DFT code", "energy_above_hull_meV_per_atom": 8, "magnetic_order": "none"}, "notes_on_the_results": {"notes": ["Charges from +2 to 0 were calculated, in a supercell of 96 atoms whose images lie 10.6 Å apart. There, at one mean-value k-point, away from Γ, VASP relaxed six defect structures with PBEsol, and then, with r²SCAN, the best at each charge that the defect held. A relaxation stops, often at its first step in the second functional, once it is predicted to gain under 4 meV more in the first or 8 meV in the second, and that gain is counted. One that runs out of steps may have up to 50 meV left. The size correction (after Kumagai and Oba) uses a static permittivity taken as 34 to 189 by axis. In our DFT code's perturbation theory with r²SCAN a polar vibration is too near zero in frequency to fix the permittivity, and that vibration is taken as real and very soft. Of two sites it is on the one that is lowest at a charge of +2, by 0.62 eV in PBEsol. Its other charges were started only there, and on another site its levels may differ.", "Aligned by the mean electrostatic potential, HSE06's valence-band top lies 0.52 eV below r²SCAN's, and its conduction-band bottom 0.46 eV above r²SCAN's, whose gap is 2.76 eV with the supercell's settings. These values leave out spin–orbit coupling, which narrows the ground state's gap by 0.16 eV. Unless it is said below, a deep level stays put while those edges move, so its depth changes by that edge's shift.", "At the level (+2/+1) the electron is localised on a single V (one with 4 O neighbours). Its energy is taken from the orbital that it fills, in the distorted cell with that orbital empty, since r²SCAN would spread it out, and moves with the conduction-band bottom from r²SCAN to HSE06. The level (+1/0) isn't settled, since if the localised electron comes out too deep, it comes out too near the conduction band. The crossing (+2/0) doesn't depend on that, and lies 3.32 eV above the valence-band top.", "At a charge of +2, its nearest V (at first 1.67 Å away) moves about 0.75 Å outwards. At a charge of 0, its nearest V (at first 1.67 Å away) moves about 0.05 Å inwards. At a charge of +1 the defect has the localised electron. 77% of its orbital is on one V, with 8% on one O nearby. The V's 4 bonds to O, of 1.66 to 1.82 Å, lengthen by between 0.01 and 0.14 Å.", "At a charge of +1 the defect can capture a hole from the valence-band top, which frees 2.98 eV. The atoms then move, by 3.5 amu^½ Å in mass-weighted distance, and give 1.06 eV to phonons, so the emission peaks at 1.92 eV. Of that relaxation, 0.34 eV is the correction for the cell's size, mostly for the ions' polarisation beyond it. The motion and its forces are only those within the cell. By the forces that set off that motion, the phonons' mean energy is 67 meV, and so the Huang–Rhys factor is 16. That makes the band 0.63 eV wide at half its height in the cold, and 0.68 eV at 300 K. The two states' parabolas cross 0.87 eV up, which is the classical barrier to capture without light. Any error in HSE06's gap passes into these energies. Stiff modes rule the phonons' mean energy, so the Huang–Rhys factor is a lower bound. The hole is taken from its band's edge, though by this method it first traps itself in this crystal, by 0.15 eV, which would lower the zero-phonon line by as much. In our tests in GaN, this method's emission peaks were 0.15 to 0.9 eV too low.", "No run was made at a negative charge, since the search stops where PBEsol shows no level of the defect's own for more electrons, so such a state isn't ruled out.", "By this method an electron also traps itself in the perfect crystal, by 0.60 eV, so no more than the rest of its depth binds it to the defect.", "These numbers aren't settled, and are only for information. Counted from the valence-band top, the runs put the level (+1/0) at 3.66 eV.", "O₂ is taken as no richer than at 1000 K and 1 bar, and all else is at 0 K. With the Fermi level less than 2.18 eV above the valence-band top its energy is below zero, so it would form until it had pushed the Fermi level back.", "The remaining notes are on the crystal's structure and ground state.", "The crystal lies 8 meV per atom above another structure of this formula, one from the Materials Project in space group I4_1/a.", "Without spin–orbit coupling, a wide gap in r²SCAN of an oxide of Bi is typically within about 10% of the measured edge of absorption."]}, "run_times": {"this_property": ["Our DFT code, r²SCAN single point (24 atoms, 32 k-points): 13 s on 4 vCPUs (Intel Xeon 6975P-C).", "Our DFT code, HSE06 single point with band energies (24 atoms, 36 k-points, bands at 6 k-points): 3.5 min on 16 vCPUs (AMD EPYC).", "Our DFT code, r²SCAN single point with band energies (24 atoms, 64 k-points, bands at 4 k-points): 14 s on 4 vCPUs (AMD EPYC 9R45).", "Our DFT code, r²SCAN DFPT Γ-point phonons, permittivity and Born charges with their ground state (24 atoms, 48 k-points, further k-points of its own for the field's response): 6.5 min on 16 vCPUs (Intel Xeon).", "Our DFT code, r²SCAN DFPT Γ-point phonons with their ground state (24 atoms, 192 k-points): 4.4 min on 16 vCPUs (Intel Xeon).", "pydefect, finite-size charge corrections, 14 runs: 2 to 6 s each on 4 vCPUs, summing to 43 s.", "Its runs, timed or not, include those on the perfect crystal, and any on an element, but not those behind its hull of competing phases."]}}